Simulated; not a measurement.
{"formula": "CaNb(PO4)2", "space_group": "C2/m", "property": "surface energy and band edges", "of": {"face": "(1 1 0)", "termination": "P, with 2 O at 0.33 Å beneath it as cut"}, "method": {"name": "r²SCAN on a slab", "program": "dft"}, "notes": ["The cut breaks 5.8 P–O (1.55 Å) bonds per nm², for the two new faces together.", "The slab is bare and stoichiometric. A learned potential (PET-OMat) chose its cut and starting positions, from which r²SCAN relaxed it.", "The remaining notes are on the crystal's structure and ground state.", "r²SCAN can choose the wrong magnetic order, or give one to a crystal that really has none."], "caution": "Some of these results are doubtful; see the notes after them.", "structure": {"cell": {"a": 8.114, "b": 5.334, "c": 7.141, "beta": 91.82}, "sites": [["Ca", "2a", 0, 0, 0], ["Nb", "2c", 0, 0, 0.5], ["P", "4i", 0.3591, 0, 0.7352], ["O", "4i", 0.2369, 0, 0.563], ["O", "4i", 0.2766, 0, 0.9193], ["O", "8j", 0.0338, 0.26, 0.2833]], "relaxed_in": "r²SCAN", "starting_structure": "a calculated one from the Alexandria database", "slab": {"atoms": 72, "thickness_A": 13.4, "surface_cell": {"a": 8.53, "b": 8.74, "gamma": 68.4}}}, "values": {"surface_energy_J_per_m2": null, "ionisation_energy_eV": null, "electron_affinity_eV": null}, "ground_state": {"method": "r²SCAN", "program": "dft", "energy_above_hull_meV_per_atom": 48, "magnetic_order": "antiferromagnetic"}, "notes_on_the_results": {"notes": ["More than 3.5 Å below the face, neighbouring atoms move 0.5 Å against each other as the slab relaxes, so it may no longer be a piece of this crystal. So its figures are unreliable, and none is given as a value.", "The remaining notes are on the crystal's structure and ground state.", "Without a U, the gap in r²SCAN of a compound with moments on an open d shell can be several times too narrow."], "on_the_method": {"known_error": "None applies, since it gives no value."}}, "run_times": {"this_property": ["The learned potential PET-OMat, first guess at the structure, which DFT may not use (24 atoms): 11 s on 4 vCPUs (AMD EPYC).", "The learned potential PET-OMat, screening and relaxations of candidate slabs, 4 runs: from 3.5 min (at most 96 atoms, 1 face) to 14 min (at most 96 atoms, 12 faces) on 16 vCPUs, summing to 32 min.", "r²SCAN relaxation in a fixed cell, 6 runs (spin-polarised, cell with vacuum): from 2.0 min (96 atoms, 4 k-points, 6 steps) to 7.4 min (144 atoms, 9 k-points, 9 steps) on 16 vCPUs, summing to 22 min.", "r²SCAN single point, 10 runs (spin-polarised): from 8 s (24 atoms, 54 k-points) to 11 min (144 atoms, 12 k-points, cell with vacuum) on 16 vCPUs, summing to 25 min.", "r²SCAN single point with band energies, 3 runs (spin-polarised): from 6 s (24 atoms, 32 k-points, bands at 1 k-point) to 6.2 min (144 atoms, 12 k-points, bands at 17 k-points, cell with vacuum) on 16 vCPUs (AMD EPYC), summing to 10 min.", "HSE06 single point (24 atoms, 32 k-points, spin-polarised): 47 s on 16 vCPUs (AMD EPYC).", "HSE06 single point, 2 runs (96 atoms, 4 k-points, spin-polarised, cell with vacuum): 6.5 to 9.8 min each on 16 vCPUs (Intel Xeon).", "Together these used 29 vCPU-hours.", "These runs were for 3 cuts of its faces together."]}}